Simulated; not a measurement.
{"formula": "Na2MnNpSe4", "space_group": "P2/m", "property": "magnetic ordering temperature, exchange couplings and magnons", "method": {"name": "r²SCAN linear response, with a classical Monte Carlo", "program": "The DFT code and UppASD 6.0.2", "known_error": "On insulators it came within a fifth of the measured ordering temperature for 10 of 16 in our first test, but within a quarter for only 3 of 11 in a second, where it gave 0.5 to 5 times the measured one."}, "notes": ["These values belong to the calculated collinear order, which may well not be the real one, and another order would have others.", "The spins are turned slightly, with all the electrons free to relax, and the energy is mapped on E = −Σ J e·e over pairs of unit vectors, so a positive J favours parallel spins.", "The response is on a k-mesh of 64 points, with 172 empty bands and a smearing of 0.05 eV.", "The Curie–Weiss temperature is much rougher than an ordering temperature, and can have the wrong sign where couplings compete.", "For Cr, Mn, Fe and Ni, r²SCAN's couplings are about 1.1 to 1.7 times too strong (judging by Alaei et al., arXiv:2504.15764). Classical spins order too low, which partly hides that in the temperature.", "The remaining notes are on the crystal's structure and ground state.", "A partly filled 5f shell has several states in r²SCAN, and a calculation can end in one that is up to 0.1 eV per atom above the lowest, with another gap and another ranking of the magnetic orders.", "The ground state's moments on neptunium are the spins alone, without the orbital moments that spin–orbit coupling brings. The real moments on neptunium, and their order, may be quite different, or they may vanish.", "r²SCAN puts the filled 5f levels of neptunium too high and the empty ones too low, so the real gap may be much wider than r²SCAN's.", "r²SCAN can choose the wrong magnetic order, or give one to a crystal that really has none."], "caution": "Some of these results are doubtful; see the notes after them.", "structure": {"cell": {"a": 6.888, "b": 4.097, "c": 7.298, "beta": 108.54}, "sites": [["Na", "1a", 0, 0, 0], ["Na", "1e", 0.5, 0.5, 0], ["Mn", "1f", 0, 0.5, 0.5], ["Np", "1g", 0.5, 0, 0.5], ["Se", "2m", 0.2345, 0, 0.7191], ["Se", "2n", 0.2504, 0.5, 0.2695]], "relaxed_in": "r²SCAN", "starting_structure": "a calculated one from the Alexandria database"}, "values": {"neel_temperature_K": null}, "ground_state": {"method": "r²SCAN", "program": "dft", "energy_above_hull_meV_per_atom": 9, "magnetic_order": "antiferromagnetic"}, "notes_on_the_results": {"notes": ["Because of the f moments of Np, none of the figures below is given as a value.", "In this calculation it is an insulator. Its spins are Mn 4.89 and Np 3.03 μB, with what they induce around them. Spin–orbit coupling is left out, and the functional describes the f moments of Np badly, so what follows may be far from the truth.", "The chief couplings in meV, each with the first atom's number of such neighbours and how their spins lie: Mn–Np +3.30 (2 at 4.01 Å, parallel), +2.16 (2 at 4.01 Å, opposed), +0.05 (4 at 7.30 Å, half opposed); Mn–Mn −1.13 (2 at 4.10 Å, opposed), −1.80 (4 at 8.01 Å, opposed); Np–Np +2.01 (2 at 4.10 Å, opposed), −0.52 (4 at 8.01 Å, opposed). They are chosen by strength, number and nearness, and the strongest left out is Mn–Mn −0.47 (2 at 8.19 Å, parallel).", "All of one atom's couplings add up to: Mn +10.8, Np −0.15 meV. In such a sum each counts as positive where it favours this order. The model fades them out between 7 and 14 Å, and each sum is of the faded ones, though the chief couplings are given whole. Pairs that the crystal's symmetry relates have different couplings in this order, which no Heisenberg model on a rigid lattice would give. The couplings are therefore averaged, and then add up to: Mn +8.32, Np −2.64 meV. In the model, parallel spins lie 1.9 meV per spin below this order, with the structure held.", "Cooled in UppASD, the model ends in a spiral or canted state, 3.0 meV per spin below this order. That gain is 67.6% of the cooled state's energy. In that state the Mn–Np pairs at 4.01 Å that are opposed in this order have a mean cosine of +0.52, and the Np–Np pairs at 4.10 Å that are opposed in this order have a mean cosine of +0.99. That is for the averaged couplings. With those that were calculated, a small turn lowers this order's energy markedly, so a canted state or another order may lie lower.", "In a classical Monte Carlo (UppASD) the cooled state orders at 6.8 K, against 34 K in mean field. That state isn't the collinear order that was calculated. Couplings from small turns may not hold so far from the calculated order, so they suggest only that turning some spins would lower it. In one direction its order has next to no stiffness, since its layers or chains are hardly coupled or since couplings cancel, and a lone layer or chain of such spins never quite orders. So the Monte Carlo's figure is only an estimate: the temperature at which the order spreads across the finite sample that was simulated, or across one of its layers. Whether and where the real crystal orders would depend on its anisotropy and on quantum fluctuations, which are left out. The Curie–Weiss temperature is +11 K for these classical spins.", "In our tests this response put near neighbours' couplings up to about 4 meV too far in favour of the order that it started from. With couplings as weak as these, that can decide whether the order is stable, and raise its temperature and its magnons' energies and speeds.", "With the same couplings, quantum spins that all had one S would have mean-field and Curie–Weiss temperatures (S + 1)/S times as large as these classical ones. But the model's moments differ in size, and if the real spins do too, no such factor holds.", "The remaining notes are on the crystal's structure and ground state.", "In its magnetic order, a distortion shifts atoms by up to 0.02 Å, which is averaged out in the structure that is given."]}, "run_times": {"this_property": ["r²SCAN single point (16 atoms, 48 k-points, spin-polarised, light settings): 59 s on 16 vCPUs (Intel Xeon).", "r²SCAN single point with exchange couplings (16 atoms, 64 k-points, spin-polarised): 12 min on 32 vCPUs (Intel Xeon).", "UppASD, classical Heisenberg Monte Carlo temperature scan with the model's ground state (4 spins and 204 couplings per cell, supercells of some thousands of spins): 38 s on 16 vCPUs (AMD EPYC).", "Together these used 6.8 vCPU-hours."]}}